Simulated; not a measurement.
{"formula": "Tl2CuVCl6", "space_group": "P-3m1", "property": "Bader charges", "method": {"name": "r²SCAN+U+rVV10 (U = 1 eV on V), with Bader's analysis of the density", "program": "our DFT code", "known_error": "In our tests on over 100 crystals, our DFT code's and VASP's mean charges of an element differed by 0.01 e in the median, and by about 0.3 e at most, in perchlorates, where our DFT code's match a calculation with all the electrons."}, "notes": ["A Bader charge is not an oxidation state: in a salt it's usually smaller, and in an alloy it also counts how the atoms share the space.", "Our own script averages the atoms' charges, and gives any maximum of the density on a bond between two like atoms of a non-metal or metalloid to those atoms.", "The values leave out spin–orbit coupling.", "The remaining notes are on the crystal's structure and ground state.", "r²SCAN binds monovalent Cu in halides too weakly against divalent Cu and the metal, by 0.3 to 0.5 eV for each Cu atom in our tests against measurement. So it makes the real CuCl, CuBr and CuI unstable, and halides with less Cu too stable.", "In our tests on five chlorides and bromides, the gap in r²SCAN with a U was up to 1.5 eV too narrow.", "r²SCAN+U+rVV10 can choose the wrong magnetic order, or give one to a crystal that really has none."], "caution": "The crystal's structure or ground state is in some doubt; see the notes after the results.", "values": {"mean_charges_e": {"Tl": 0.8, "Cu": 0.73, "V": 1.72, "Cl": -0.68}, "mean_basin_volumes_Å3": {"Tl": 30.1, "Cu": 11.1, "V": 9.2, "Cl": 25.9}}, "structure": {"cell": {"a": 6.876, "c": 5.762}, "sites": [["Tl", "2d", "1/3", "2/3", 0.2667], ["Cu", "1a", 0, 0, 0], ["V", "1b", 0, 0, 0.5], ["Cl", "6i", 0.1652, 0.8348, 0.7381]], "relaxed_in": "r²SCAN+U+rVV10 (U = 1 eV on V)", "starting_structure": "a calculated one, made by putting other elements into a structure from the Materials Project or the Crystallography Open Database and relaxing it with the learned potential PET-OMat"}, "ground_state": {"method": "r²SCAN+U+rVV10", "program": "our DFT code", "energy_above_hull_meV_per_atom": 8, "magnetic_order": "ferromagnetic", "kind_of_order_is_decided_in_this_method": false}, "notes_on_the_results": {"notes": ["The remaining notes are on the crystal's structure and ground state.", "The magnetic order is undecided, since the lowest states are too close to rank with confidence.", "The gap depends on the order: in r²SCAN+U+rVV10 and on the same k-points, another state, with opposed spins and no net moment, has a gap that is 0.09 eV wider."]}, "run_times": {"this_property": ["Our DFT code, r²SCAN+U+rVV10 single point with Bader charges (10 atoms, 180 k-points, spin-polarised): 86 s on 4 vCPUs (Intel Xeon)."]}}